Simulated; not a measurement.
{"formula": "Ca5Si3F", "space_group": "I4/mcm", "property": "relaxed structure and formation energy", "method": {"name": "r²SCAN", "program": "dft", "known_error": "On alloys and other crystals with few anions or none in our tests, it missed measured formation enthalpies by 0.05 eV per atom and volumes by 1.5% on average. Its competing phases and elements may have used one too. Put on one zero, their energies agreed within 0.13 meV per atom in nine of ten, but about one magnetic run in fifty ended in another state."}, "notes": ["A learned potential took the relaxation's first steps, and DFT finished it. No distortion of lower symmetry was looked for, except any that an order of spins or orbitals brings, so the crystal may be unstable against one.", "The hull is built from a list of measured and predicted phases of these elements, in the same method. Most of those were relaxed by a learned potential and then loosely by DFT, which in a few left the potential's cell as it was.", "The states at the Fermi level are averaged over about 0.1 eV.", "A label such as Ca1 counts that element's sites, in the structure's order.", "The formation energy is relative to fcc Ca, diamond Si and F₂ molecules.", "Our list of phases has no other structure of this formula, so none was compared."], "caution": "Some of these results are doubtful; see the notes after them.", "values": {"formation_energy_eV_per_atom": -1.179, "energy_above_hull_meV_per_atom": 6, "cohesive_energy_eV_per_atom": 3.99, "band_gap_eV": 0.0, "states_at_fermi_level_per_eV_per_atom": 0.34, "unenhanced_sommerfeld_coefficient_mJ_per_K2_per_mol_of_atoms": 0.81, "density_g_per_cm3": 2.36, "volume_Å3_per_atom": 23.7, "magnetic_order": "ferromagnetic", "kind_of_order_is_decided_in_this_method": true, "net_moment_μB_per_formula_unit": 0.97, "dimensions_of_bonding": 3, "is_polar": false, "nearest_neighbours_Å": {"Ca–F": 2.32, "Si–Si": 2.39, "Ca–Si": 3.08}, "neighbours": {"Ca1": "6 Si (4 at 3.09 and 2 at 3.66 Å) and 8 Ca at 3.60 Å", "Ca2": "1 F at 2.32 Å, 5 Si (2 at 3.08, 2 at 3.20 and 1 at 3.26 Å) and 4 Ca (1 at 3.44, 1 at 3.59 and 2 at 3.60 Å)", "Si1": "10 Ca (8 at 3.20 and 2 at 3.66 Å)", "Si2": "1 Si at 2.39 Å and 8 Ca (4 at 3.08, 2 at 3.09 and 2 at 3.26 Å)", "F": "4 Ca at 2.32 Å [FCa₄ tetrahedron, angles 102 to 113°]"}, "lowest_mixture_of_other_formulas": [{"formula": "Ca5Si3", "space_group": "I4/mcm", "share_of_atoms": 0.667, "formation_energy_eV_per_atom": -0.564, "structure_is_from": "the Materials Project"}, {"formula": "CaF2", "space_group": "Fm-3m", "share_of_atoms": 0.167, "formation_energy_eV_per_atom": -4.245, "structure_is_from": "the Materials Project"}, {"formula": "CaSi", "space_group": "Cmcm", "share_of_atoms": 0.167, "formation_energy_eV_per_atom": -0.609, "structure_is_from": "the Materials Project"}], "energy_above_that_mixture_meV_per_atom": 6}, "structure": {"cell": {"a": 7.638, "c": 14.628}, "sites": [["Ca", "4c", 0, 0, 0], ["Ca", "16l", 0.1664, 0.6664, 0.1501], ["Si", "4a", 0, 0, 0.25], ["Si", "8h", 0.3893, 0.8893, 0], ["F", "4b", 0, 0.5, 0.25]], "relaxed_in": "r²SCAN", "before_relaxation": {"source": "a calculated one from the Alexandria database", "space_group": "I4/mcm", "cell": {"a": 7.667, "c": 14.63}, "sites": [["Ca", "4c", 0, 0, 0], ["Ca", "16l", 0.1673, 0.6673, 0.1492], ["Si", "4a", 0, 0, 0.25], ["Si", "8h", 0.3885, 0.8885, 0], ["F", "4b", 0, 0.5, 0.25]]}}, "notes_on_the_results": {"notes": ["The relaxed crystal is itself among the listed phases, one from Alexandria.", "DFT often gives a metal weak moments that the real one lacks, so this one's may not be real."]}, "run_times": {"relaxation_and_ground_state": ["The learned potential PET-MAD, first guess at the structure, which DFT may not use (18 atoms): 16 s on 4 vCPUs (AMD EPYC).", "r²SCAN single point, 13 runs: from 9 s (18 atoms, 75 k-points, light settings) to 1.9 min (36 atoms, 64 k-points, spin-polarised, light settings) on 4 vCPUs, summing to 11 min.", "r²SCAN relaxation (18 atoms, 5×5×5 k-mesh, spin-polarised, 5 steps): 29 s on 16 vCPUs (AMD EPYC).", "r²SCAN relaxation, 2 runs (18 atoms, 5 steps): 28 s (5×5×5 k-mesh) and 33 s (200 k-points) on 4 vCPUs (Intel Xeon).", "r²SCAN single point with band energies, 2 runs (18 atoms, 200 k-points, spin-polarised): 93 s (bands at 70 k-points) and 2.8 min (bands at 36 k-points) on 4 vCPUs (Intel Xeon).", "Together these used 74 vCPU-minutes."]}}